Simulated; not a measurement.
{"formula": "CaEuCl4", "space_group": "Cmmm", "property": "magnetic ground state among collinear orders", "method": {"name": "r²SCAN+rVV10", "program": "dft", "known_error": "On compounds whose moments are Eu's in our tests, it told rightly whether a magnet has a net moment or is an antiferromagnet in 40 of 65, gave a net moment to 25 of the 51 antiferromagnets, and gave moments to all 6 that have no magnetic order. Its competing phases and elements may have used any of our builds. Put on one zero, their energies agreed within 0.13 meV per atom in nine of ten, but about one magnetic run in fifty ended in another state."}, "notes": ["The moments are spins alone, and a site's is that within a sphere whose radius is about 0.4 of its atom's shortest bond.", "r²SCAN can make the volume of a compound of divalent Eu 5% too small.", "r²SCAN puts europium's filled 4f states too high, so the real gap may be much wider than r²SCAN's."], "caution": "Some of these results are doubtful; see the notes after them.", "values": {"magnetic_order": "ferromagnetic", "kind_of_order_is_decided_in_this_method": false, "net_moment_μB_per_formula_unit": 7.0, "magnetisation_T": 0.45, "site_moments_μB": {"Eu": 6.86}, "list_of_orders": [{"order": "parallel spins", "energy_meV_per_magnetic_atom": 0}, {"order": "spins opposed in none of the Eu–Eu pairs at 4.25 Å and all at 6.51 Å", "energy_meV_per_magnetic_atom": 0.1}, {"order": "spins opposed in none of the Eu–Eu pairs at 4.25 Å and half at 6.51 Å", "energy_meV_per_magnetic_atom": 0.1}, {"order": "spins opposed in half of the Eu–Eu pairs at 4.25 Å and none at 6.51 Å", "energy_meV_per_magnetic_atom": 1.6}, {"order": "spins opposed in all of the Eu–Eu pairs at 4.25 Å and all at 6.51 Å", "energy_meV_per_magnetic_atom": 3.2}]}, "structure": {"cell": {"a": 9.203, "b": 9.205, "c": 4.252}, "sites": [["Ca", "2a", 0, 0, 0], ["Eu", "2c", 0.5, 0, 0.5], ["Cl", "4g", 0.2951, 0, 0], ["Cl", "4j", 0, 0.1901, 0.5]], "relaxed_in": "r²SCAN+rVV10", "starting_structure": "a calculated one from the Open Quantum Materials Database"}, "ground_state": {"method": "r²SCAN+rVV10", "program": "dft", "energy_above_hull_meV_per_atom": 58}, "notes_on_the_results": {"notes": ["By their coarse meshes of k-points, the list's energies can be several meV off.", "The magnetic order is undecided, since the lowest states are too close to rank with confidence. One of them has opposed spins and no net moment, and the values are for another.", "This is the lowest state found from seven collinear starts. The list's distances and energies, per Eu, are from rougher runs with fewer k-points, on the structure relaxed from parallel spins. With the full k-points, and relaxed only where that promised a gain, the best other state lies 0.1 meV per Eu higher. The gap depends on the order: in r²SCAN+rVV10 and on the same k-points, another state, with opposed spins and no net moment, has a gap that is 0.08 eV wider. In the rougher runs, an opposed order at +1.6 meV per Eu has a gap in r²SCAN+rVV10 that is 0.21 eV wider than parallel spins'. The list leaves out further states, from +3.2 up."]}}